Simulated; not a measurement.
{"formula": "NaCaB5O9", "space_group": "P2_1/c", "property": "orbital make-up of the electronic states", "method": {"name": "r²SCAN, with Löwdin's projections of the states", "program": "our DFT code", "known_error": "In our tests on 61 crystals, our DFT code and VASP agreed within 0.05 eV on a centre and 1 point on a share nine times in ten, but another choice of orbitals often changes a share by 10 to 60% of itself, and typically moves a centre by 0.1 eV, or by 0.3 for an early metal's d and 0.7 for a metal's p."}, "notes": ["Our DFT code projects the states on free atoms' orbitals, made orthogonal by Löwdin's method, and our own script averages over energy, so counts and shares are approximate.", "A shell's centre is the mean energy of the middle 80% of its filled states, over all its element's atoms, and its marks are the means around their 10% and 90% points. Its count includes its share of the bonds, so a formally empty shell has one too.", "What a shell has below the lowest energy that is counted, as in the 2s bands of N, O and F, is left out, so its count can be short.", "Energies are from the valence-band top, and states are counted down to −12 eV. A shell may have gaps between its marks, so its centre is a mean and needn't be a level. Weight in a distant band can pull a mark far out, and the centre too.", "The shares of the highest filled and the lowest empty state are means over any states that are degenerate with them. Those within 0.3 eV can differ, since a flatter band nearby can outweigh that state.", "The empty d shell of Ca is projected on for the shares, and not for the counts.", "The d shell of Ca is wide enough to take in part of the neighbours' states, so its weight in the filled states can be too high.", "The remaining notes are on the crystal's structure and ground state.", "The gap in r²SCAN is typically 20 to 30% too narrow, by our tests."], "caution": "Some of these results are doubtful; see the notes after them.", "structure": {"cell": {"a": 6.429, "b": 13.825, "c": 7.821, "beta": 108.91}, "sites": [["Na", "4e", 0.0268, 0.0891, 0.3428], ["Ca", "4e", 0.3997, 0.7378, 0.4292], ["B", "4e", 0.0695, 0.1411, 0.8781], ["B", "4e", 0.0928, 0.2457, 0.6277], ["B", "4e", 0.2725, 0.546, 0.7303], ["B", "4e", 0.3532, 0.1097, 0.7392], ["B", "4e", 0.4151, 0.5622, 0.1691], ["O", "4e", 0.0172, 0.7208, 0.7561], ["O", "4e", 0.0252, 0.1694, 0.0418], ["O", "4e", 0.054, 0.5534, 0.6911], ["O", "4e", 0.2558, 0.1886, 0.602], ["O", "4e", 0.2768, 0.0155, 0.659], ["O", "4e", 0.3027, 0.1291, 0.9029], ["O", "4e", 0.3429, 0.654, 0.1482], ["O", "4e", 0.3621, 0.0426, 0.2952], ["O", "4e", 0.4055, 0.6222, 0.7185]], "relaxed_in": "r²SCAN", "starting_structure": "a calculated one from the Open Quantum Materials Database"}, "values": {"filled_shells": {"B 2p": {"electrons_per_atom": 1.1, "centre_eV": -4.91, "lower_mark_eV": -7.4, "upper_mark_eV": -2.2}, "O 2p": {"electrons_per_atom": 5.0, "centre_eV": -2.86, "lower_mark_eV": -7.0, "upper_mark_eV": -0.5}}, "shares_within_0.3_eV_of_the_valence_band_top_percent": {"O 2p": 96, "B 2p": 1, "Ca 3d": 1, "the rest": 2}, "shares_within_0.3_eV_of_the_conduction_band_bottom_percent": {"Ca 3d": 21, "O 2p": 3, "B 2p": 3, "the rest": 74}, "shares_of_the_highest_filled_state_percent": {"O 2p": 98, "B 2p": 1, "the rest": 1}, "shares_of_the_lowest_empty_state_percent": {"Ca 3d": 16, "O 2p": 2, "B 2p": 1, "the rest": 81}}, "ground_state": {"method": "r²SCAN", "program": "our DFT code", "energy_above_hull_meV_per_atom": 2, "magnetic_order": "none"}, "notes_on_the_results": {"notes": ["The rest of the states lies in shells that aren't named, such as most elements' outer s, or in no orbital, as between the atoms. At the conduction-band bottom it is so large that the named shells are a poor description. Most metals' empty p shells aren't projected on, so their neighbours' counts and shares take in part of that weight."]}, "run_times": {"this_property": ["Our DFT code, r²SCAN single point with density of states, 2 runs (64 atoms, 48 k-points, 288-point k-mesh for the density of states): 2.4 to 3.8 min each on 16 vCPUs (AMD EPYC).", "Of these, the runs added for the analysis of the shells (methods run: r²SCAN) used 38 vCPU-minutes.", "Of these, the runs added for the analysis of the band edges (methods run: r²SCAN) used 61 vCPU-minutes.", "A calculation may also rest on runs that weren't added for it."]}}